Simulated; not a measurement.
{"formula": "SrAgZn2In", "space_group": "Imm2", "property": "optical response and colour of a metal", "method": {"name": "r²SCAN", "program": "dft", "known_error": "In our tests on 21 metals, its reflectance near 633 nm missed the measured one by 4 percentage points in the median, but by 19 to 28 in copper, TiN and AuAl₂, and in an earlier test by 38 in VN."}, "notes": ["The spectrum is that of independent particles, without local fields or spin–orbit coupling. The free electrons' damping isn't calculated, but taken as 0.1 eV. The transitions between bands are smeared by 0.1 eV, and their lifetimes, which would smooth peaks and dips, are left out.", "A reflectance is a flat surface's at normal incidence, and the colour is that of its mirror reflection in daylight. They and ε are means over polarisations. The film is free-standing and has that mean ε, and the sunlight is AM1.5G. The sphere is far smaller than the wavelength, and a value for a range is a mean over photon energy.", "r²SCAN puts the filled d bands of Ag too high, so any transitions from them begin too low, in a true metal by some tenths of an eV.", "The lowest plasmon is taken as the first energy at which ε₁ rises through zero with an ε₂ under 2, or under 5 if that zero is sharp. The strongest peak of energy loss can lie far higher. Over 8 eV ε₁ often grazes zero, so the plasmon can be many eV wide, and another zero could have counted. Its energy hasn't been tested against measurement."], "values": {"unscreened_plasma_energy_of_free_electrons_eV": 5.98, "least_unscreened_plasma_energy_over_polarisations_eV": 5.44, "polarisation_of_plasmon_and_onset": "along b", "lowest_plasmon_eV": 10.35, "interband_onset_eV": null, "reflectance_percent": {"450 nm": 57, "550 nm": 74, "633 nm": 73, "650 nm": 73}, "permittivity_at_633_nm": {"ε1": -15, "ε2": 14}, "interband_ε2": {"0.5 eV": 50, "0.75 eV": 32, "1 eV": 32, "1.25 eV": 29, "1.5 eV": 26, "2 eV": 13, "3 eV": 6.5, "5 eV": 4.0}, "plasmonic_quality_−ε1/ε2_at_633_nm": 1.0, "colour_CIELAB": {"L*": 88, "a*": -4, "b*": 12, "C*": 13}, "sunlight_absorbed_by_an_opaque_piece_percent": 28, "daylight_through_a_10_nm_film_percent": 34, "width_of_hyperbolic_range_eV": 0.0, "absorption_of_a_small_sphere_in_water_um2_per_um3": {"400 to 700 nm": 27, "700 to 1350 nm": 3.7}, "mean_interband_ε2_from_800_to_2500_nm": 31}, "structure": {"cell": {"a": 4.431, "b": 4.397, "c": 11.639}, "sites": [["Sr", "2a", 0, 0, 0], ["Ag", "2a", 0, 0, 0.389], ["Zn", "2a", 0, 0, 0.6132], ["Zn", "2b", 0, 0.5, 0.2413], ["In", "2b", 0, 0.5, 0.7474]], "relaxed_in": "r²SCAN", "starting_structure": "a calculated one from the Alexandria database"}, "ground_state": {"method": "r²SCAN", "program": "dft", "energy_above_hull_meV_per_atom": 71, "magnetic_order": "none"}, "notes_on_the_results": {"notes": ["The free electrons' plasma energy is 5.98 eV (6.2 along a, 6.2 along b and 5.4 along c). The plasmon is given for light polarised along b, where the crystal conducts best. With the transitions between bands, the lowest plasmon lies at 10.35 eV, where that polarisation's ε₁ rises through zero and ε₂, with the free electrons' part, is 0.80.", "Up to 8 eV, the mean ε₂ of the transitions between bands has a local peak of 8.3 at 3.5 eV. For light polarised along b, the ε₂ of the transitions between bands is already over 1 at 0.3 eV, the lowest energy that is looked at, so no onset is given. A clear window, in which it stays under 1 just above the plasmon, is looked for only where the plasmon lies under 5 eV.", "At 633 nm, depending on the polarisation, it reflects 77% along a, 71% along b and 72% along c, a contrast of 6 points.", "Between 0.5 and 5 eV, a small sphere of it in water absorbs with its most prominent peak at 2.84 eV, where its cross-section for each volume is 48 μm² per μm³ and ε is −5.2 + 5.4i for the polarisation that absorbs most. By 5 eV that cross-section has risen further, to 128. The sphere's plasmon needs ε₁ near −3.5 and a small ε₂.", "From 3.12 eV to 3.74 eV, ε₁ is negative for one polarisation and positive for another, and that is the widest of several such stretches. But to count as hyperbolic it has to be larger in size than ε₂ in both, and no such range is 0.05 eV wide. Within that stretch it comes nearest at 3.40 eV, where ε is −3.6 + 7.2i along a, −2.9 + 9.0i along b and 1.4 + 8.3i along c."]}, "run_times": {"this_property": ["r²SCAN single point with independent-particle optics (5 atoms, 512 k-points, 73 bands, k·p interpolation between the k-points): 75 s on 4 vCPUs (AMD EPYC)."]}}